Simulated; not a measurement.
{"formula": "Zn2GeO4", "space_group": "R-3", "property": "barrier to an ion's migration", "of": {"ion": "Zn", "charge": 2, "mechanism": "vacancy", "path": "the easiest"}, "method": {"name": "r²SCAN in a supercell, on paths from nudged elastic bands in the learned potential PET-MAD", "program": "The DFT code, with UPET 0.3.1 and ASE 3.30 for the paths", "known_error": "For doubly charged ions in crystals without moments we have compared only four barriers with measurements, which plain r²SCAN missed by 0.1 to 0.3 eV, three of them too low."}, "notes": ["The barrier is the least energy, above the lowest form of one isolated vacancy, at which the hops that were found join into an endless path. The energy to make the vacancy, its binding to other defects, and zero-point motion are left out.", "The supercell has 84 atoms and repeats every 10.4 Å, with the crystal's lattice held. The vacancy is made by removing Zn²⁺, against a uniform background charge, so no polaron goes with it.", "The potential's own figures and the size corrections come from structures that the learned potential PET-MAD relaxed and DFT didn't. The potential was trained on r²SCAN, and has no notion of charge.", "Each energy has its own size correction, for the strain between the defect and its periodic copies, which the potential finds in a cell of 168 atoms. By a sum over point charges, the charge's interaction with its copies makes the barrier too high by about 0.5 eV divided by the static permittivity, which wasn't calculated.", "DFT starts each form from the potential's structure, and can relax it into another, so two forms with one energy in DFT may have become the same.", "An element's sites are numbered in the order in which the structure lists them.", "The search follows a limited number of forms and hops, and can miss a lower path.", "Fixed settings of the search for hops, unless a run says otherwise: BFGS relaxes the defect's forms to 0.015 eV/Å or for 150 steps, whichever comes first. Each hop is first relaxed halfway along, in up to 5 of the roomiest ways past the atoms in between. Only hops that may bear on a barrier, and a few more, get a band, by one of those ways. Another way gets one only if its middle lies below that band's top, so a lower way can be missed. A band starts with 5 to 9 images between its ends, and has springs of 1 eV/Å² and the improved tangent. FIRE moves it to 0.3 eV/Å or for 25 steps, and then, with its top image climbing and looser limits for the others, to 0.04 eV/Å or for 80 steps. A band that passes a resting place is split there. A top image that hasn't settled is then moved on its own, by BFGS. A hop is given up if its ends relax to other places, if over 0.12 eV/Å is left on its top image, or if an atom jumps over 2.2 Å between images. In a larger cell BFGS relaxes each form and saddle to 0.01 eV/Å or for 110 steps, with a saddle kept from moving along its band. Any band still running 120 minutes into the search is stopped, and so is any relaxation at 180 minutes.", "Fixed settings of DFT's correction of a hop: it takes up to 10 quasi-Newton steps, which start from the potential's force constants and move no atom over 0.2 Å. They end once the next is predicted to change the energy by under 0.02 eV, or 0.06 after the last that is allowed, and that change is added. A saddle whose first forces reach 0.15 eV/Å (rms) is also tested by a step off it, if any step is left.", "The remaining notes are on the crystal's structure and ground state.", "A real form can lie above another if it is made at high pressure or temperature. DFT can also misrank two forms, as r²SCAN puts rutile above anatase, and hcp Co above bcc.", "The gap in r²SCAN is typically 20 to 30% too narrow, by our tests."], "caution": "Some of these results are doubtful; see the notes after them.", "structure": {"cell": {"a": 14.249, "c": 9.516}, "sites": [["Zn", "18f", 0.0215, 0.2117, 0.0843], ["Zn", "18f", 0.0243, 0.2152, 0.4172], ["Ge", "18f", 0.0196, 0.2143, 0.7498], ["O", "18f", 0.0027, 0.3279, 0.7485], ["O", "18f", 0.0842, 0.2088, 0.9037], ["O", "18f", 0.0877, 0.2106, 0.5976], ["O", "18f", 0.1015, 0.2142, 0.2501]], "relaxed_in": "r²SCAN", "starting_structure": "a measured one from the Crystallography Open Database"}, "values": {"barrier_eV": 0.72, "path_crosses_the_crystal": "along c", "hops_calculated_in_DFT": [{"between": "Zn2 and Zn1", "length_Å": 3.3, "direction": "along ⟨2 −1 0⟩", "saddle_above_the_lowest_form_eV": 0.72}], "energy_above_the_lowest_form_eV": {"Zn2": 0.0, "Zn1": 0.1, "the split form on Zn1/Zn2": 0.1}, "neighbours_of_the_moving_ion": {"at_the_limiting_saddle": "2 O at 1.77 to 1.85 Å", "nearest_other_atom_there": "O at 2.60 Å", "nearest_O_there_had_they_not_moved": "1.42 to 1.72 Å", "nearest_O_when_it_is_on_its_lattice_site": "4 at 1.95 Å"}, "size_correction_in_the_barrier_eV": -0.08, "by_the_learned_potential_alone": {"barrier_eV": 0.74, "energies_along_the_limiting_hop_without_size_correction_eV": [0.0, 0.16, 0.19, 0.46, 0.81, 0.37, 0.11], "limiting_hop_bows_by_Å": 0.5}}, "ground_state": {"method": "r²SCAN", "program": "dft", "energy_above_hull_meV_per_atom": 8, "magnetic_order": "none"}, "notes_on_the_results": {"notes": ["As the potential relaxes it, without DFT, the vacancy is lowest at Zn2. It is 0.10 eV higher at Zn1; and 0.13 eV higher when split, with one Zn between two empty sites, Zn1 and Zn2, that lie 3.17 Å apart (that Zn has 4 O at 1.87 to 2.13 Å).", "The path also needs 2 other kinds of hop, with lower saddles, which this calculation left to the potential.", "On the potential's vacancy and saddle, r²SCAN found forces of 0.07 eV/Å (rms). Relaxing them in r²SCAN moved atoms by up to 0.08 Å. That took 1 step for the vacancy and 1 step for the saddle.", "Of 22 candidate hops, the potential has a finished band for 19. With no correction for the cell's size, it has the limiting hop's top at 0.81 eV. The lowest hops that this calculation left to the potential are one from Zn2 to the split form on Zn1/Zn2, of 1.73 Å, with its top at 0.30 eV; one from Zn1 to the split form on Zn1/Zn2, of 1.63 Å, at 0.36 eV; one from Zn2 to Zn2, of 3.31 Å, at 1.17 eV. Those with no finished band include one from Zn1 to Zn1, of 4.58 Å, whose roughly relaxed middle lies at 1.88 eV.", "Joining hops into one network in all three directions takes 1.13 eV, by a calculation that rests partly on structures which only the potential relaxed.", "In the supercell the potential has 0.81 eV for the saddle that limits its own easiest path, and on the same structures, with no atom moved, a second potential, PET-OMat, has 0.76 eV.", "The remaining notes are on the crystal's structure and ground state.", "The crystal lies 8 meV per atom above another structure of this formula, one from Alexandria in space group P4_122."]}, "run_times": {"this_property": ["The learned potential PET-MAD, relaxations and nudged elastic bands for a vacancy's hops, then single points of the smaller cell in PET-OMat (83 atoms, at least 19 paths, minima and saddles relaxed again with 167 atoms): 51 min on 16 vCPUs (AMD EPYC).", "The learned potential PET-MAD, finite-difference Hessian to precondition DFT's steps, 4 runs (83 atoms): 53 to 98 s each on 4 vCPUs, summing to 5.4 min.", "r²SCAN single point, 8 runs (83 atoms, 1 k-point, charged cell): 26 to 28 s each on 4 vCPUs (AMD EPYC), summing to 3.6 min.", "Together these used 14 vCPU-hours."]}}